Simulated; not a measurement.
{"formula": "Zn4P6ON12", "space_group": "I-43m", "property": "second-order optical susceptibility", "method": {"name": "r²SCAN perturbation theory to third order, for the electrons at low frequency with the ions held", "program": "The DFT code, with our own scripts for the figures over directions", "known_error": "In our tests on 17 crystals with gaps over 1.5 eV in r²SCAN, a main entry was typically 15% from the one measured with infrared light and at worst 3 times it, in NaNO₂, and small entries were far rougher."}, "notes": ["The response has local fields but no excitons, and keeps r²SCAN's own gap, which is about 3.6 eV on its k-mesh, though a mesh can miss the band edges.", "d is half of χ⁽²⁾, in Voigt's notation with x, y and z along a, b and c. Symmetry, and Kleinman's at low frequency, gives the entries that aren't listed, and all change sign in the inverted crystal.", "A powder's d is Kurtz and Perry's root mean square over orientations, which ignores phase matching. The largest d is a size, without its sign.", "A direction in square brackets is a lattice vector's.", "r²SCAN can make the gap of an oxide of Zn far too narrow and the electrons' response too large, as in our tests it made ZnO's d₃₃ three times what Zu et al. (arXiv:2304.14532) measured.", "The remaining notes are on the crystal's structure and ground state.", "The gap in r²SCAN is typically 20 to 30% too narrow, by our tests."], "structure": {"cell": {"a": 8.023}, "sites": [["Zn", "8c", 0.1483, 0.1483, 0.1483], ["P", "12d", 0.25, 0.5, 0], ["O", "2a", 0, 0, 0], ["N", "24g", 0.1374, 0.1374, 0.4015]], "relaxed_in": "r²SCAN", "starting_structure": "a calculated one from the Materials Project"}, "values": {"powder_d_pm_per_V": 2.47, "largest_d_with_pump_and_harmonic_polarised_alike_pm_per_V": 3.38, "light_polarised_for_that_d": "along [111]", "d_pm_per_V": {"d14": 2.93}, "refractive_index": 2.035, "miller_ratio_pm_per_V": 0.08}, "ground_state": {"method": "r²SCAN", "program": "dft", "energy_above_hull_meV_per_atom": 0, "magnetic_order": "none"}, "notes_on_the_results": {"notes": ["Miller's ratio is the powder's d over the cube of the mean linear susceptibility. The run bounds its own numerical error at 0.01 pm/V in an entry of d."]}, "run_times": {"this_property": ["r²SCAN DFPT Raman tensors and χ⁽²⁾ with their ground state (23 atoms, 3×3×3 k-mesh, further k-points of its own for the field's response): 28 s on 16 vCPUs (AMD EPYC)."]}}